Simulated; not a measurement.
{"formula": "NaPbMnCl6", "space_group": "C2", "property": "magnetic ordering temperature, exchange couplings and magnons", "method": {"name": "r²SCAN+U+rVV10 (U = 1.7 eV on Mn) fit to collinear orders' energies, with a classical Monte Carlo", "program": "The DFT code and UppASD 6.0.2", "known_error": "On oxides and fluorides with a U it was mostly too low, and came within a quarter of the measured ordering temperature for 7 of 9 in our first test but only 1 of 11 in a second, where it gave 0.1 to 2 times the measured one, and it was far too high for a ferromagnetic iodide."}, "notes": ["The couplings are from the energies of collinear orders, with the relaxed crystal held. 20 runs were made, in cells of up to 36 atoms. The k-meshes have 24 to 60 points.", "The Curie–Weiss temperature is much rougher than an ordering temperature, and can have the wrong sign where couplings compete.", "A coupling's neighbours are the number of such pairs that an atom of its first site has, on average.", "With the same couplings, quantum spins S would have mean-field and Curie–Weiss temperatures (S + 1)/S times as large as these classical ones.", "With a U the couplings and magnons may still be too strong. Classical spins order too low, which can hide that in the temperature.", "The values leave out spin–orbit coupling.", "The remaining notes are on the crystal's structure and ground state.", "In our tests on five chlorides and bromides, the gap in r²SCAN with a U was up to 1.5 eV too narrow.", "r²SCAN+U+rVV10 can choose the wrong magnetic order, or give one to a crystal that really has none."], "caution": "Some of these results are doubtful; see the notes after them.", "values": {"curie_temperature_K": 40, "mean_field_temperature_K": 51, "curie_weiss_temperature_K": 51, "model_keeps_the_order": true, "magnon_bandwidth_meV": 10, "spin_wave_stiffness_meV_Å2": 54, "exchange_stiffness_pJ_per_m": 0.37, "mean_spins_with_what_they_induce_μB": {"Mn": 4.0}, "chief_couplings": [{"pair": "Mn–Mn", "distance_Å": 6.08, "neighbours": 2, "J_meV": 1.83}, {"pair": "Mn–Mn", "distance_Å": 6.62, "neighbours": 4, "J_meV": 1.09}, {"pair": "Mn–Mn", "distance_Å": 6.72, "neighbours": 2, "J_meV": 0.84}, {"pair": "Mn–Mn", "distance_Å": 8.94, "neighbours": 4, "J_meV": 0.15}, {"pair": "Mn–Mn", "distance_Å": 9.03, "neighbours": 4, "J_meV": 0.93}, {"pair": "Mn–Mn", "distance_Å": 9.15, "neighbours": 2, "J_meV": -0.4}]}, "structure": {"cell": {"a": 6.725, "b": 11.396, "c": 6.081, "beta": 91.11}, "sites": [["Na", "2a", 0, 0, 0], ["Pb", "2b", 0, 0.3182, 0.5], ["Mn", "2a", 0, 0.6621, 0], ["Cl", "4c", 0.14, 0.809, 0.2234], ["Cl", "4c", 0.1498, 0.5201, 0.218], ["Cl", "4c", 0.1905, 0.1565, 0.2532]], "relaxed_in": "r²SCAN+U+rVV10 (U = 1.7 eV on Mn)", "starting_structure": "a calculated one from the Alexandria database"}, "ground_state": {"method": "r²SCAN+U+rVV10", "program": "dft", "energy_above_hull_meV_per_atom": 45, "magnetic_order": "ferromagnetic"}, "notes_on_the_results": {"notes": ["Some of its fitted couplings may be false, so none of these values can be relied on.", "They are fitted to E = −Σ J e·e over pairs of unit vectors, so a positive J favours parallel spins. There are 7 couplings, out to 9.2 Å, which take in those of longer bonds. Of the couplings, 1 is too small to tell from none, and taken as none. The fit misses the energies by 0.02 meV per spin, where those energies span 9.7 meV per spin.", "All of one atom's couplings add up to: Mn +13.2 meV.", "In the model this order is stable against every small turn, so no spiral, canting or other order lies lower.", "The magnons are from linear spin-wave theory without anisotropy. Their stiffness is the geometric mean of three principal values that run from 32 to 70 meV Å².", "The fit has strong couplings of opposite signs at about 9.0 Å. They may stand in for a longer bond that it lacks, in which case its ordering temperature and magnons may be far off.", "The remaining notes are on the crystal's structure and ground state.", "The crystal's relaxation began in space group P312 with 9 atoms in the primitive cell, and didn't keep that symmetry."]}, "run_times": {"this_property": ["r²SCAN+U+rVV10 single point, 20 runs (spin-polarised): from 13 s (18 atoms, 42 k-points) to 2.9 min (36 atoms, 36 k-points) on 16 vCPUs (Intel Xeon), summing to 20 min.", "UppASD, classical Heisenberg Monte Carlo temperature scan with the model's ground state and spin waves (1 spin and 9 couplings per cell, supercells of some thousands of spins): 24 s on 16 vCPUs (AMD EPYC).", "Together these used 5.5 vCPU-hours."]}}